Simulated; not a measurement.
{"formula": "YPd2Sb", "space_group": "Fm-3m", "property": "Bader charges", "method": {"name": "r²SCAN, with Bader's analysis of the density", "program": "our DFT code", "known_error": "In our tests on over 100 crystals, our DFT code's and VASP's mean charges of an element differed by 0.01 e in the median, and by about 0.3 e at most, in perchlorates, where our DFT code's match a calculation with all the electrons."}, "notes": ["A Bader charge is not an oxidation state: in a salt it's usually smaller, and in an alloy it also counts how the atoms share the space.", "Our own script averages the atoms' charges, and gives any maximum of the density on a bond between two like atoms of a non-metal or metalloid to those atoms.", "Electrons between the atoms, as in an electride, count as an atom's unless the density has a maximum there.", "The values leave out spin–orbit coupling."], "structure": {"cell": {"a": 6.773}, "sites": [["Y", "4a", 0, 0, 0], ["Pd", "8c", 0.25, 0.25, 0.25], ["Sb", "4b", 0.5, 0.5, 0.5]], "relaxed_in": "r²SCAN", "starting_structure": "a calculated one from the Materials Cloud three-dimensional crystals database, as copied in the data set Massive Atomic Diversity"}, "values": {"mean_charges_e": {"Y": 1.72, "Pd": -0.72, "Sb": -0.29}, "mean_basin_volumes_Å3": {"Y": 14.2, "Pd": 20.0, "Sb": 23.5}}, "ground_state": {"method": "r²SCAN", "program": "our DFT code", "energy_above_hull_meV_per_atom": 120, "magnetic_order": "none"}, "run_times": {"this_property": ["Our DFT code, r²SCAN single point with Bader charges (4 atoms, 14×14×14 k-mesh): 8 s on 4 vCPUs (AMD EPYC)."]}}